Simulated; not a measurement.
{"material": "YNi on Si(111)", "family": "metallic compounds on silicon and germanium", "design": {"semiconductor": "Si", "face": "(111)", "contact": "YNi"}, "name": "YNi on Si(111)", "semiconductor": "Si", "semiconductor_face": "(111)", "contact": "YNi", "contact_structure": "relaxed from COD 2106095", "contact_space_group": "Pnma", "spin": "none, so any magnetic order is left out", "terminating_element": null, "segregated_element": null, "method": "Periodic cells of alternating semiconductor and contact, each with two interfaces and its own orientation of the contact, which takes the strain. The learned potential PET-MAD chose each cell's endings and arrangement. Our DFT code then relaxed all but the semiconductor's middle in r²SCAN (PAW, 480 eV). A barrier joins r²SCAN's Fermi level to the bulk's HSE06 band edges through the electrostatic potential in that middle, with spin–orbit coupling in the valence edge. It and the interface energy are means of the cell's two interfaces. The interface energy is against the bulk semiconductor and the strained contact, whose strain energy is the learned potential's, at the chemical potentials given, which are in the middle of any range that is left free, and against the pure element for any added atoms. That with no reservoir has each cell at the potentials that favour it least, of those that the two crystals allow. A relaxation has settled once its forces are under 0.12 eV/Å and the next step promises under 0.03 eV, or once they are under 0.35 eV/Å and two steps have gained under 0.03 eV.", "check_against_measurements": {"summary": "This method failed its comparison with measurements on such contacts. Against published barriers of 12 compound contacts on Si and Ge, half of them sputtered nitrides and most with one reading, it was 0.30 eV off (root mean square). The difference between two contacts was 0.36 eV off, which is worse than the 0.26 eV of predicting none, and had the right sign in only 7 of 18 pairs that differ by 0.2 eV or more. Three of the nitrides, including the worst miss, had an amorphous layer at the interface, which the calculation lacks, but it fails without them too. SiGe and interface energies are unchecked. So these values are this method's, and aren't known to be a real contact's.", "properties": {}}, "notes": ["every interface is clean and at 0 K; the search lets the outer 3 to 4 Å of each crystal mix, which for a reactive metal can take up most or all of the contact, as that may be only 11 Å thick", "the search is short and can miss the lowest arrangement, and the barriers have no image lowering or band bending", "the k-mesh is shifted to leave out the zone's centre, so states at a band's very edge aren't sampled; a negative barrier means that the Fermi level lies in the band, and its size is rough", "VASP supplied the band edges' small steps from the k-mesh to the true extrema, and the spin–orbit shift"], "caution": "Some of these results are doubtful; see the notes after them.", "electron_barrier_eV": 0.44, "hole_barrier_eV": 0.68, "hse06_band_gap_eV": 1.12, "interface_energy_J_per_m2": -1.15, "interface_energy_with_no_reservoir_J_per_m2": -1.06, "values_are": "means over the cells", "cells_without_a_result": 0, "barrier_standard_error_eV": 0.1, "barrier_standard_error_is": "from the 0.14 eV by which such a contact's cells usually scatter", "chemical_potentials_against_the_elements_eV": {"Si": 0.0, "Y": -0.39, "Ni": -0.39}, "cells": [{"contact_face": "(011)", "contact_strains_percent": [7.0, -2.5], "area_angstrom2": 51.3, "formula": "Ni17Si61Y15", "electron_barrier_eV": 0.42, "hole_barrier_eV": 0.69, "interface_energy_J_per_m2": -1.18, "depth_of_the_deepest_atom_whose_bonding_differs_from_the_bulks_angstrom": 3.9, "k_mesh": [4, 4, 1], "largest_force_eV_per_angstrom": 0.105, "relaxation_settled": true, "thickest_mixed_layer_angstrom": 3.1, "contact_atoms": 32, "contact_atoms_over_3.6_angstrom_from_the_semiconductors": 9, "structure_from_the_learned_potential": {"lattice_angstrom": [[0.0, 6.662, 0.0], [-7.693, 0.0, 0.0], [0.668, 0.236, 34.829]], "species": ["Y", "Y", "Y", "Y", "Si", "Si", "Ni", "Ni", "Si", "Ni", "Si", "Ni", "Si", "Si", "Y", "Y", "Ni", "Si", "Si", "Si", "Si", "Si", "Si", "Si", "Si", "Si", "Si", "Si", "Si", "Si", "Si", "Si", "Si", "Si", "Si", "Si", "Si", "Si", "Si", "Si", "Si", "Si", "Si", "Si", "Si", "Si", "Si", "Si", "Si", "Si", "Si", "Si", "Si", "Si", "Si", "Si", "Si", "Si", "Si", "Si", "Si", "Si", "Si", "Si", "Si", "Si", "Si", "Ni", "Si", "Y", "Si", "Ni", "Si", "Ni", "Si", "Ni", "Si", "Y", "Y", "Y", "Y", "Ni", "Ni", "Ni", "Ni", "Y", "Y", "Y", "Y", "Ni", "Ni", "Ni", "Ni"], "cartesian_positions_angstrom": [[-7.058, 1.028, -14.737], [-0.675, 4.312, -14.644], [-3.365, 6.566, -13.968], [-4.245, 3.178, -13.381], [-6.187, 5.38, -13.17], [-1.463, 2.011, -12.94], [-0.529, 6.547, -12.418], [-7.014, 2.933, -12.367], [-2.134, 4.949, -11.962], [-5.728, 0.658, -11.875], [-4.454, 5.489, -11.502], [-1.455, 3.13, -10.83], [-7.624, 1.344, -10.732], [-5.401, 2.54, -10.686], [-2.845, 0.907, -10.512], [-7.146, 4.947, -10.41], [-3.729, 3.937, -10.052], [-1.874, 3.329, -8.535], [-5.647, 3.295, -8.319], [-0.075, 0.167, -8.285], [-3.922, 6.618, -8.131], [-7.682, 4.475, -7.518], [-3.742, 4.414, -7.466], [-5.811, 1.124, -7.426], [-2.0, 1.186, -7.436], [-5.77, 1.11, -5.104], [0.0, 4.442, -5.104], [-1.923, 1.11, -5.104], [-3.846, 4.442, -5.104], [-3.846, 2.221, -4.318], [-5.77, 5.552, -4.318], [0.0, 2.221, -4.318], [-1.923, 5.552, -4.318], [-3.846, 2.221, -1.963], [-5.77, 5.552, -1.963], [0.0, 2.221, -1.963], [-1.923, 5.552, -1.963], [-1.923, 3.331, -1.178], [-3.846, 6.662, -1.178], [-5.77, 3.331, -1.178], [0.0, 6.662, -1.178], [-1.923, 3.331, 1.178], [-3.846, 6.662, 1.178], [-5.77, 3.331, 1.178], [0.0, 6.662, 1.178], [0.0, 4.442, 1.963], [-1.923, 1.11, 1.963], [-3.846, 4.442, 1.963], [-5.77, 1.11, 1.963], [0.0, 4.442, 4.318], [-1.923, 1.11, 4.318], [-3.846, 4.442, 4.318], [-5.77, 1.11, 4.318], [-5.77, 5.552, 5.104], [0.0, 2.221, 5.104], [-1.923, 5.552, 5.104], [-3.846, 2.221, 5.104], [-1.928, 5.579, 7.429], [-7.68, 2.165, 7.44], [-5.767, 5.518, 7.454], [-3.959, 2.214, 7.544], [-1.933, 3.323, 8.074], [-7.677, 6.611, 8.269], [-3.857, 6.623, 8.319], [-5.906, 3.366, 8.428], [-1.032, 3.735, 10.174], [-7.561, 5.986, 10.571], [-6.555, 3.668, 10.586], [-3.657, 6.184, 10.661], [-3.777, 2.969, 10.772], [-6.525, 1.543, 11.358], [-1.778, 5.255, 11.619], [-5.48, 5.293, 11.83], [-0.86, 2.461, 11.97], [-2.345, 0.755, 12.184], [-4.691, 0.812, 12.498], [-1.2, 4.087, 13.433], [-7.54, 6.66, 13.633], [-6.132, 3.17, 13.746], [-3.589, 5.567, 14.336], [-2.78, 2.127, 14.658], [-5.336, 1.005, 15.324], [-0.918, 4.503, 15.546], [-1.539, 6.647, 16.219], [-4.841, 3.269, 16.267], [-7.571, 2.278, 16.927], [-6.393, 5.592, 16.929], [-3.727, 1.146, 17.774], [-2.709, 4.464, 17.829], [-1.018, 0.152, 18.458], [-5.354, 3.447, 18.564], [-1.486, 2.264, 19.53], [-4.871, 5.576, 19.426]]}, "structure_relaxed_in_r2scan": {"lattice_angstrom": [[0.0, 6.662, 0.0], [-7.693, 0.0, 0.0], [0.639, 0.32, 34.844]], "species": ["Y", "Y", "Y", "Y", "Si", "Si", "Ni", "Ni", "Si", "Ni", "Si", "Ni", "Si", "Si", "Y", "Y", "Ni", "Si", "Si", "Si", "Si", "Si", "Si", "Si", "Si", "Si", "Si", "Si", "Si", "Si", "Si", "Si", "Si", "Si", "Si", "Si", "Si", "Si", "Si", "Si", "Si", "Si", "Si", "Si", "Si", "Si", "Si", "Si", "Si", "Si", "Si", "Si", "Si", "Si", "Si", "Si", "Si", "Si", "Si", "Si", "Si", "Si", "Si", "Si", "Si", "Si", "Si", "Ni", "Si", "Y", "Si", "Ni", "Si", "Ni", "Si", "Ni", "Si", "Y", "Y", "Y", "Y", "Ni", "Ni", "Ni", "Ni", "Y", "Y", "Y", "Y", "Ni", "Ni", "Ni", "Ni"], "cartesian_positions_angstrom": [[-6.954, 1.064, -14.688], [-0.638, 4.341, -14.651], [-3.346, 6.548, -13.968], [-4.206, 3.192, -13.351], [-6.155, 5.362, -13.148], [-1.401, 2.037, -12.952], [-0.537, 6.54, -12.461], [-6.968, 3.033, -12.389], [-2.142, 4.974, -11.947], [-5.718, 0.69, -11.89], [-4.435, 5.524, -11.494], [-1.449, 3.153, -10.846], [-7.599, 1.402, -10.804], [-5.379, 2.551, -10.666], [-2.799, 0.932, -10.475], [-7.141, 4.966, -10.393], [-3.738, 3.978, -10.002], [-1.9, 3.319, -8.533], [-5.673, 3.29, -8.33], [-0.114, 0.126, -8.273], [-3.962, 6.59, -8.153], [-7.712, 4.446, -7.51], [-3.768, 4.401, -7.461], [-5.837, 1.114, -7.431], [-2.037, 1.164, -7.441], [-5.77, 1.11, -5.104], [0.0, 4.442, -5.104], [-1.923, 1.11, -5.104], [-3.846, 4.442, -5.104], [-3.846, 2.221, -4.318], [-5.77, 5.552, -4.318], [0.0, 2.221, -4.318], [-1.923, 5.552, -4.318], [-3.846, 2.221, -1.963], [-5.77, 5.552, -1.963], [0.0, 2.221, -1.963], [-1.923, 5.552, -1.963], [-1.923, 3.331, -1.178], [-3.846, 6.662, -1.178], [-5.77, 3.331, -1.178], [0.0, 6.662, -1.178], [-1.923, 3.331, 1.178], [-3.846, 6.662, 1.178], [-5.77, 3.331, 1.178], [0.0, 6.662, 1.178], [0.0, 4.442, 1.963], [-1.923, 1.11, 1.963], [-3.846, 4.442, 1.963], [-5.77, 1.11, 1.963], [0.0, 4.442, 4.318], [-1.923, 1.11, 4.318], [-3.846, 4.442, 4.318], [-5.77, 1.11, 4.318], [-5.77, 5.552, 5.104], [0.0, 2.221, 5.104], [-1.923, 5.552, 5.104], [-3.846, 2.221, 5.104], [-1.92, 5.572, 7.435], [-7.678, 2.151, 7.439], [-5.766, 5.51, 7.455], [-3.96, 2.208, 7.532], [-1.93, 3.309, 8.076], [-7.666, 6.601, 8.297], [-3.855, 6.611, 8.322], [-5.907, 3.352, 8.407], [-1.054, 3.73, 10.188], [-7.574, 5.94, 10.614], [-6.563, 3.679, 10.555], [-3.667, 6.177, 10.673], [-3.812, 2.918, 10.737], [-6.613, 1.589, 11.359], [-1.816, 5.241, 11.658], [-5.434, 5.228, 11.846], [-0.932, 2.5, 12.003], [-2.387, 0.763, 12.18], [-4.791, 0.779, 12.49], [-1.088, 4.134, 13.476], [-7.562, 6.72, 13.635], [-6.104, 3.173, 13.742], [-3.559, 5.623, 14.34], [-2.759, 2.196, 14.624], [-5.332, 1.022, 15.288], [-0.887, 4.521, 15.593], [-1.514, 6.684, 16.266], [-4.815, 3.256, 16.232], [-7.54, 2.284, 16.946], [-6.392, 5.605, 16.926], [-3.735, 1.121, 17.733], [-2.676, 4.448, 17.826], [-1.011, 0.232, 18.491], [-5.3, 3.484, 18.519], [-1.428, 2.301, 19.587], [-4.902, 5.594, 19.457]]}}, {"contact_face": "(011)", "contact_strains_percent": [7.0, -2.5], "area_angstrom2": 51.3, "formula": "Ni19Si64Y18", "electron_barrier_eV": 0.46, "hole_barrier_eV": 0.66, "interface_energy_J_per_m2": -1.12, "rough_electron_barriers_at_the_semiconductors_upper_and_lower_faces_from_the_field_in_its_middle_eV": [0.61, 0.31], "k_mesh": [4, 4, 1], "largest_force_eV_per_angstrom": 0.077, "relaxation_settled": true, "thickest_mixed_layer_angstrom": 3.3, "contact_atoms": 37, "contact_atoms_over_3.6_angstrom_from_the_semiconductors": 18, "structure_from_the_learned_potential": {"lattice_angstrom": [[0.0, 6.662, 0.0], [-7.693, 0.0, 0.0], [-0.49, 1.98, 38.104]], "species": ["Ni", "Ni", "Y", "Y", "Y", "Y", "Si", "Si", "Si", "Ni", "Si", "Ni", "Si", "Si", "Ni", "Si", "Si", "Y", "Y", "Si", "Si", "Si", "Si", "Si", "Si", "Si", "Si", "Si", "Si", "Si", "Si", "Si", "Si", "Si", "Si", "Si", "Si", "Si", "Si", "Si", "Si", "Si", "Si", "Si", "Si", "Si", "Si", "Si", "Si", "Si", "Si", "Si", "Si", "Si", "Si", "Si", "Si", "Si", "Si", "Si", "Si", "Si", "Si", "Si", "Si", "Si", "Si", "Si", "Si", "Si", "Si", "Ni", "Ni", "Ni", "Ni", "Si", "Si", "Si", "Si", "Y", "Y", "Y", "Y", "Ni", "Ni", "Ni", "Ni", "Y", "Y", "Y", "Y", "Ni", "Ni", "Ni", "Ni", "Y", "Y", "Y", "Y", "Ni", "Ni"], "cartesian_positions_angstrom": [[-2.1, 6.565, -15.654], [-6.418, 3.2, -15.508], [-3.744, 4.215, -15.11], [-4.913, 0.926, -14.87], [-7.644, 5.243, -14.096], [-0.841, 1.913, -13.843], [-2.649, 6.336, -13.44], [-5.792, 3.321, -13.132], [-2.226, 4.138, -12.635], [-4.729, 5.501, -12.659], [-6.411, 0.493, -12.393], [-3.979, 3.128, -11.764], [-3.936, 0.881, -11.785], [-7.708, 3.62, -11.421], [-7.678, 1.304, -10.674], [-2.045, 2.454, -10.582], [-5.736, 2.501, -10.46], [-1.93, 5.912, -10.472], [-5.768, 5.551, -10.098], [-0.012, 0.269, -8.45], [-1.946, 3.336, -8.322], [-3.799, 0.03, -8.275], [-5.743, 3.306, -8.184], [-0.014, 4.536, -7.564], [-3.825, 4.473, -7.452], [-5.739, 1.101, -7.436], [-1.923, 1.161, -7.425], [-5.77, 1.11, -5.104], [0.0, 4.442, -5.104], [-1.923, 1.11, -5.104], [-3.846, 4.442, -5.104], [-3.846, 2.221, -4.318], [-5.77, 5.552, -4.318], [0.0, 2.221, -4.318], [-1.923, 5.552, -4.318], [-3.846, 2.221, -1.963], [-5.77, 5.552, -1.963], [0.0, 2.221, -1.963], [-1.923, 5.552, -1.963], [-1.923, 3.331, -1.178], [-3.846, 6.662, -1.178], [-5.77, 3.331, -1.178], [0.0, 6.662, -1.178], [-1.923, 3.331, 1.178], [-3.846, 6.662, 1.178], [-5.77, 3.331, 1.178], [0.0, 6.662, 1.178], [0.0, 4.442, 1.963], [-1.923, 1.11, 1.963], [-3.846, 4.442, 1.963], [-5.77, 1.11, 1.963], [0.0, 4.442, 4.318], [-1.923, 1.11, 4.318], [-3.846, 4.442, 4.318], [-5.77, 1.11, 4.318], [-5.77, 5.552, 5.104], [0.0, 2.221, 5.104], [-1.923, 5.552, 5.104], [-3.846, 2.221, 5.104], [-0.009, 2.218, 7.458], [-1.923, 5.547, 7.459], [-3.849, 2.22, 7.465], [-5.778, 5.551, 7.465], [-5.78, 3.326, 8.231], [-3.846, 6.657, 8.231], [-7.702, 0.002, 8.243], [-1.925, 3.331, 8.244], [-5.807, 3.32, 10.587], [-3.824, 6.652, 10.587], [-0.04, 0.016, 10.608], [-1.901, 3.346, 10.608], [-3.872, 2.197, 11.467], [-5.762, 5.528, 11.466], [-0.03, 2.247, 11.573], [-1.911, 5.579, 11.572], [-5.822, 1.076, 11.827], [-3.813, 4.408, 11.827], [-7.681, 4.485, 11.929], [-1.955, 1.152, 11.932], [-5.669, 3.221, 13.75], [-3.97, 6.553, 13.752], [-0.149, 0.124, 14.001], [-1.797, 3.456, 13.995], [-6.277, 5.222, 15.493], [-3.342, 1.884, 15.5], [-7.095, 3.046, 16.065], [-2.545, 6.375, 16.068], [-4.173, 4.148, 16.821], [-5.455, 0.821, 16.826], [-0.51, 5.167, 17.494], [-1.437, 1.839, 17.53], [-3.162, 6.327, 18.401], [-6.483, 3.005, 18.398], [-7.009, 0.828, 19.222], [-2.618, 4.157, 19.236], [-4.218, 1.856, 19.978], [-5.429, 5.167, 19.939], [-0.443, 2.946, 20.842], [-1.436, 6.264, 20.769], [-3.133, 3.98, 21.516], [-6.469, 0.668, 21.504]]}, "structure_relaxed_in_r2scan": {"lattice_angstrom": [[0.0, 6.662, 0.0], [-7.693, 0.0, 0.0], [-0.514, 1.907, 38.111]], "species": ["Ni", "Ni", "Y", "Y", "Y", "Y", "Si", "Si", "Si", "Ni", "Si", "Ni", "Si", "Si", "Ni", "Si", "Si", "Y", "Y", "Si", "Si", "Si", "Si", "Si", "Si", "Si", "Si", "Si", "Si", "Si", "Si", "Si", "Si", "Si", "Si", "Si", "Si", "Si", "Si", "Si", "Si", "Si", "Si", "Si", "Si", "Si", "Si", "Si", "Si", "Si", "Si", "Si", "Si", "Si", "Si", "Si", "Si", "Si", "Si", "Si", "Si", "Si", "Si", "Si", "Si", "Si", "Si", "Si", "Si", "Si", "Si", "Ni", "Ni", "Ni", "Ni", "Si", "Si", "Si", "Si", "Y", "Y", "Y", "Y", "Ni", "Ni", "Ni", "Ni", "Y", "Y", "Y", "Y", "Ni", "Ni", "Ni", "Ni", "Y", "Y", "Y", "Y", "Ni", "Ni"], "cartesian_positions_angstrom": [[-2.098, 6.642, -15.652], [-6.4, 3.279, -15.521], [-3.726, 4.287, -15.136], [-4.893, 0.991, -14.872], [-7.634, 5.271, -14.05], [-0.835, 1.947, -13.867], [-2.612, 6.369, -13.444], [-5.777, 3.348, -13.215], [-2.218, 4.161, -12.674], [-4.698, 5.552, -12.68], [-6.391, 0.544, -12.422], [-3.968, 3.109, -11.873], [-3.918, 0.887, -11.741], [-7.702, 3.647, -11.439], [-7.677, 1.347, -10.742], [-2.047, 2.478, -10.627], [-5.731, 2.524, -10.494], [-1.916, 5.906, -10.474], [-5.779, 5.552, -10.171], [-0.015, 0.233, -8.434], [-1.974, 3.315, -8.338], [-3.813, 0.012, -8.274], [-5.759, 3.295, -8.204], [-0.033, 4.525, -7.569], [-3.844, 4.465, -7.447], [-5.747, 1.086, -7.432], [-1.933, 1.142, -7.424], [-5.77, 1.11, -5.104], [0.0, 4.442, -5.104], [-1.923, 1.11, -5.104], [-3.846, 4.442, -5.104], [-3.846, 2.221, -4.318], [-5.77, 5.552, -4.318], [0.0, 2.221, -4.318], [-1.923, 5.552, -4.318], [-3.846, 2.221, -1.963], [-5.77, 5.552, -1.963], [0.0, 2.221, -1.963], [-1.923, 5.552, -1.963], [-1.923, 3.331, -1.178], [-3.846, 6.662, -1.178], [-5.77, 3.331, -1.178], [0.0, 6.662, -1.178], [-1.923, 3.331, 1.178], [-3.846, 6.662, 1.178], [-5.77, 3.331, 1.178], [0.0, 6.662, 1.178], [0.0, 4.442, 1.963], [-1.923, 1.11, 1.963], [-3.846, 4.442, 1.963], [-5.77, 1.11, 1.963], [0.0, 4.442, 4.318], [-1.923, 1.11, 4.318], [-3.846, 4.442, 4.318], [-5.77, 1.11, 4.318], [-5.77, 5.552, 5.104], [0.0, 2.221, 5.104], [-1.923, 5.552, 5.104], [-3.846, 2.221, 5.104], [-0.006, 2.22, 7.462], [-1.923, 5.552, 7.462], [-3.846, 2.222, 7.468], [-5.775, 5.553, 7.469], [-5.776, 3.326, 8.242], [-3.846, 6.658, 8.242], [-7.699, 0.001, 8.253], [-1.922, 3.333, 8.253], [-5.8, 3.334, 10.598], [-3.829, 6.666, 10.599], [-0.027, 0.02, 10.613], [-1.908, 3.35, 10.612], [-3.869, 2.21, 11.483], [-5.759, 5.541, 11.484], [-0.022, 2.248, 11.571], [-1.913, 5.58, 11.573], [-5.806, 1.086, 11.789], [-3.821, 4.418, 11.786], [-7.679, 4.481, 11.862], [-1.949, 1.15, 11.868], [-5.672, 3.224, 13.733], [-3.958, 6.553, 13.735], [-0.127, 0.12, 13.937], [-1.803, 3.451, 13.935], [-6.279, 5.239, 15.483], [-3.343, 1.914, 15.48], [-7.073, 3.097, 16.086], [-2.575, 6.442, 16.11], [-4.181, 4.161, 16.819], [-5.442, 0.834, 16.819], [-0.502, 5.18, 17.504], [-1.439, 1.852, 17.527], [-3.167, 6.308, 18.405], [-6.479, 2.977, 18.393], [-7.011, 0.829, 19.214], [-2.602, 4.142, 19.208], [-4.207, 1.864, 19.971], [-5.441, 5.173, 19.944], [-0.464, 2.926, 20.832], [-1.444, 6.249, 20.77], [-3.127, 3.977, 21.483], [-6.456, 0.639, 21.493]]}}], "notes_on_the_results": {"notes": ["in all of its cells the two crystals have mixed, so the interface isn't abrupt: the barrier there is that of the mixed layer found, and not of the contact's own crystal and face, and the interface energy includes the heat of that reaction, as far as this thin cell and short search let it go", "the search could add or remove atoms at the chemical potentials given, as if from a reservoir, and the interface energy includes what that gained; had the two crystals been their only source, with pure elements left over, the same cells would give −1.06 J/m², or less if those elements reacted in turn"]}, "run_times": ["structure search with the learned potential PET-MAD, 4 runs (93 to 238 atoms): 387 to 1,248 s each on 16 vCPUs (AMD EPYC, Intel Xeon).", "r²SCAN relaxation in our DFT code, 2 runs (93 to 101 atoms): 54 to 55 s each on 16 vCPUs (AMD EPYC).", "r²SCAN single point in our DFT code (93 atoms): 225 s on 16 vCPUs (AMD EPYC).", "r²SCAN single point in our DFT code (101 atoms): 87 s on 16 vCPUs (AMD EPYC)."]}